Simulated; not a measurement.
{"material": "amorphous SiO₂/largely crystalline HfO₂ with an oxide layer of 75% Tb and 25% P", "family": "dipole layers between amorphous silica and largely crystalline hafnia", "design": {"dopant": "Tb", "codopant": "P", "share": 25}, "added_cations_1e14_per_cm2": {"P": 1.81, "Tb": 5.44}, "method": "Learned potentials made this structure. NEP89 quenched the two films, and PET-MAD relaxed them, and then, with every mass set to 25 u, melted the middle of the stack at 5000 K, held it at 3200 K for 4.5 ps, cooled it to 1400 K in 9 ps and then to 100 K, and relaxed it. r²SCAN in our DFT code at 500 eV (PAW, Γ point, dipole correction) then relaxed it for up to 12 steps, towards 0.12 eV/Å. Atoms tagged 0 stayed where the potentials put them, and those tagged 2 moved as one body. The undoped stacks' and crystalline oxides' values were calculated beforehand in our DFT code, with the same PAW files. A threshold shift is the vacuum step of a blank, which is the same stack with a layer of HfO₂, less this stack's. The learned potential is poor for open 4f shells, so it melted Y in place of Tb, and only the DFT relaxation tells the two apart. There Tb is trivalent, with its 4f electrons held in the core, so their levels are left out of the gap. In trials with P alone, no chain of bonds joined the silica to the hafnia in 3 of 16 cells. The shift of such a cell is that of two separate faces with the oxide between them, and not of a bonded gate stack.", "check_against_measurements": "This method missed its check: for six elements, differences between mean shifts were 0.32 V off, where 0.25 was allowed and predicting no change gives 0.44. That supports a large change's direction, and not its size. The other quantities are unchecked. No measured shift was compared for P. No measured shift was compared for Tb.", "limits": "There is no silicon channel, gate metal or fixed charge, and the layer was put at the interface by hand. The potentials have no explicit long-range electrostatics. PET-MAD's energies favour large dipoles more than r²SCAN's do, so it probably exaggerates differences between layers. The slab's free faces can set its gap. The melt's height is fixed by an assumed volume for each oxide, which the added thickness mostly repeats.", "note": "This is one small glass. Its step scatters from glass to glass by 0.6 to 1.2 V, depending on the layer, so only the mean of many is a prediction. A state's shares are as our DFT code divides it among the atoms, and another division would give other shares.", "caution": "Some of these results are doubtful; see the notes after them.", "zero_of_the_shifts": "The blank only adds HfO₂ to HfO₂, which should shift nothing, yet its vacuum step lies 0.26 ± 0.05 V from that of the stack with no layer, for an unknown cause. So the zero of these shifts is unsure by about that much, and those from the blank were mostly more negative than the measured ones.", "threshold_shift_of_all_cells_V": {"mean": -0.314, "standard_error": 0.079, "cells": 126, "mean_from_the_stack_with_no_layer": -0.048}, "r2SCAN": {"vacuum_step_hafnia_less_silica_eV": -2.237, "slab_gap_eV": 3.959, "highest_filled_state_shares": {"O": 0.95, "Si": 0.03, "Hf": 0.0, "Tb": 0.02, "P": 0.0}, "lowest_empty_state_shares": {"O": 0.4, "Si": 0.0, "Hf": 0.6, "Tb": 0.0, "P": 0.0}, "threshold_shift_V": 1.23, "largest_force_left_eV_per_angstrom": 0.111, "dopants": {"P": {"effective_coordination_number": 3.93, "oxygen_bond_angstrom": 1.536, "share_of_its_oxygens_on_Si": 0.38, "share_of_its_oxygens_on_Hf": 0.12}, "Tb": {"effective_coordination_number": 5.29, "oxygen_bond_angstrom": 2.271, "share_of_its_oxygens_on_Si": 0.39, "share_of_its_oxygens_on_Hf": 0.57}}, "Si_O_Si_bridges": 41, "oxygens_on_one_Si": 14, "O_O_bonds": 0}, "structure_from_the_learned_potentials": {"cell_angstrom": [10.5, 10.5, 29.0], "elements": "O Si O Si O O O O O O Si O Si O O O O Si O Si O O O Si O O Si O O O O Si Si Si O O Si O Si O O O O O O O Si Si Si O Si O Si Si O Si O O O O Si O Si Si O O O O O O Si O O Hf O O Hf Hf Hf Hf O Hf O O Hf O Hf Hf Hf Hf O Hf O O O Hf O O Hf Hf O O O O O O O O O O O Hf Hf O O O O O Hf O Hf Hf O Hf Hf O O O Hf O O O O O O O Hf O O O O O O O Tb O O O O O Tb O P O O O Tb O Tb O O P O O Tb Tb", "tags": "0111001110100100101001000110011000001110001100011101000001111011111110112112122221121222211112211221122221221212112122212112111222211211111212111111111111111111111111", "positions_angstrom": [[3.092, 1.121, 7.44], [0.163, 0.796, 12.523], [5.47, 5.953, 9.324], [8.141, 8.288, 10.451], [2.183, 6.984, 5.649], [3.866, 6.94, 7.69], [1.731, 2.399, 9.18], [9.556, 8.25, 9.595], [0.714, 9.83, 12.042], [9.058, 6.115, 8.358], [2.027, 9.794, 11.015], [5.565, 9.463, 7.282], [1.804, 0.98, 8.406], [0.463, 6.25, 10.366], [3.583, 2.873, 5.626], [0.832, 9.074, 6.287], [9.991, 3.627, 9.854], [8.568, 6.41, 6.848], [1.8, 10.234, 9.443], [7.041, 9.083, 7.843], [3.903, 4.361, 7.923], [1.178, 1.471, 13.621], [1.005, 6.893, 7.96], [4.42, 4.039, 6.409], [9.868, 6.897, 5.958], [8.265, 8.952, 11.868], [4.501, 3.86, 15.345], [9.535, 0.22, 5.279], [8.294, 2.97, 7.909], [0.219, 1.604, 11.135], [3.121, 0.286, 11.64], [8.001, 0.454, 5.812], [0.483, 0.132, 6.014], [3.167, 1.306, 5.835], [6.786, 10.088, 5.074], [8.024, 4.979, 6.225], [1.904, 6.664, 10.99], [7.57, 6.77, 10.761], [8.806, 3.915, 14.171], [7.524, 7.674, 7.09], [7.779, 2.079, 5.633], [0.487, 0.898, 7.461], [7.06, 8.975, 9.439], [8.266, 4.967, 15.332], [7.997, 10.326, 7.341], [5.934, 3.531, 6.616], [3.774, 6.914, 6.045], [8.456, 3.178, 9.556], [0.857, 2.916, 10.446], [2.38, 8.199, 10.912], [7.532, 3.424, 6.557], [1.533, 6.41, 12.578], [3.947, 5.738, 8.796], [5.308, 9.598, 5.685], [4.627, 8.132, 5.333], [0.841, 7.464, 6.437], [4.285, 0.281, 5.267], [0.606, 7.6, 16.729], [9.072, 0.857, 12.912], [7.993, 2.001, 10.664], [7.882, 1.792, 12.289], [4.343, 5.45, 5.581], [10.284, 6.891, 9.069], [6.568, 5.574, 10.41], [7.391, 4.318, 9.922], [9.79, 4.729, 13.083], [1.881, 3.537, 11.518], [2.99, 5.825, 10.102], [7.812, 3.21, 13.084], [1.712, 0.873, 5.202], [0.316, 5.886, 13.528], [7.652, 3.185, 18.135], [3.874, 3.107, 21.919], [6.715, 8.523, 17.574], [1.161, 5.321, 14.807], [9.074, 8.353, 23.874], [1.583, 8.266, 18.305], [10.371, 3.102, 23.502], [2.46, 8.355, 22.401], [5.123, 3.103, 23.503], [6.594, 10.103, 22.112], [3.548, 10.431, 16.148], [2.921, 10.017, 18.199], [9.123, 6.602, 21.916], [9.051, 10.235, 19.725], [9.074, 1.355, 23.874], [10.371, 6.602, 23.502], [10.372, 10.102, 23.503], [7.708, 1.353, 22.398], [1.356, 5.05, 18.747], [2.843, 8.35, 20.19], [3.911, 3.153, 19.772], [2.757, 4.912, 20.316], [9.123, 10.101, 21.916], [3.825, 8.356, 23.877], [9.586, 6.356, 16.265], [2.93, 8.737, 15.694], [3.824, 4.859, 23.878], [2.458, 4.856, 22.402], [4.305, 6.69, 19.581], [4.308, 5.305, 16.044], [1.015, 4.853, 23.924], [3.824, 1.356, 23.876], [9.074, 4.854, 23.874], [1.346, 6.605, 22.113], [0.401, 9.821, 18.963], [9.125, 3.103, 21.915], [6.268, 8.352, 23.922], [0.475, 6.935, 19.339], [6.596, 3.102, 22.113], [0.291, 4.763, 17.097], [5.122, 10.102, 23.503], [1.489, 1.158, 18.58], [8.405, 6.221, 17.955], [6.267, 1.352, 23.924], [6.643, 6.376, 13.632], [1.345, 3.103, 22.114], [1.346, 10.105, 22.114], [7.709, 4.853, 22.398], [7.916, 1.341, 20.324], [2.458, 1.354, 22.402], [9.091, 6.423, 19.831], [7.837, 10.145, 18.153], [7.708, 8.353, 22.399], [4.17, 10.092, 19.841], [2.312, 3.153, 18.445], [2.624, 1.272, 20.277], [3.874, 10.104, 21.918], [5.122, 6.602, 23.502], [6.595, 6.602, 22.111], [3.874, 6.606, 21.918], [7.801, 4.895, 20.325], [1.91, 1.172, 16.585], [1.016, 8.353, 23.926], [9.612, 2.813, 14.987], [8.317, 8.332, 20.137], [8.806, 3.139, 19.746], [7.92, 7.913, 16.105], [10.284, 4.565, 19.847], [1.016, 1.352, 23.926], [2.836, 6.576, 18.181], [6.267, 4.852, 23.924], [5.405, 8.601, 19.642], [6.928, 1.057, 15.238], [3.061, 2.119, 12.686], [5.641, 6.87, 17.967], [5.363, 9.926, 16.993], [5.391, 4.176, 13.953], [6.418, 1.087, 12.746], [6.206, 9.44, 14.078], [6.486, 4.929, 17.396], [4.15, 6.294, 13.377], [6.064, 0.438, 14.157], [3.17, 3.178, 14.76], [5.064, 4.681, 19.229], [9.891, 7.065, 14.199], [6.592, 1.427, 17.41], [4.979, 1.443, 19.177], [2.884, 6.672, 15.136], [10.152, 1.727, 19.064], [5.668, 5.114, 11.725], [5.462, 5.562, 13.196], [5.366, 3.057, 16.452], [4.54, 0.758, 14.446], [7.911, 8.106, 13.78], [1.072, 3.058, 15.55]]}, "structure_after_r2SCAN": {"cell_angstrom": [10.5, 10.5, 29.0], "elements": "O Si O Si O O O O O O Si O Si O O O O Si O Si O O O Si O O Si O O O O Si Si Si O O Si O Si O O O O O O O Si Si Si O Si O Si Si O Si O O O O Si O Si Si O O O O O O Si O O Hf O O Hf Hf Hf Hf O Hf O O Hf O Hf Hf Hf Hf O Hf O O O Hf O O Hf Hf O O O O O O O O O O O Hf Hf O O O O O Hf O Hf Hf O Hf Hf O O O Hf O O O O O O O Hf O O O O O O O Tb O O O O O Tb O P O O O Tb O Tb O O P O O Tb Tb", "tags": "0111001110100100101001000110011000001110001100011101000001111011111110112112122221121222211112211221122221221212112122212112111222211211111212111111111111111111111111", "positions_angstrom": [[3.092, 1.121, 7.44], [0.269, 0.75, 12.432], [5.495, 5.959, 9.287], [8.16, 8.323, 10.425], [2.183, 6.984, 5.649], [3.866, 6.94, 7.69], [1.779, 2.414, 9.144], [9.545, 8.266, 9.535], [0.826, 9.786, 11.991], [9.058, 6.115, 8.358], [2.126, 9.762, 10.962], [5.565, 9.463, 7.282], [1.804, 0.98, 8.406], [0.457, 6.301, 10.371], [3.583, 2.873, 5.626], [0.832, 9.074, 6.287], [10.051, 3.635, 9.834], [8.568, 6.41, 6.848], [1.837, 10.217, 9.414], [7.041, 9.083, 7.843], [3.903, 4.361, 7.923], [1.293, 1.437, 13.515], [1.005, 6.893, 7.96], [4.42, 4.039, 6.409], [9.868, 6.897, 5.958], [8.391, 8.977, 11.832], [4.712, 3.533, 15.224], [9.535, 0.22, 5.279], [8.294, 2.97, 7.909], [0.308, 1.557, 11.046], [3.228, 0.252, 11.576], [8.001, 0.454, 5.812], [0.483, 0.132, 6.014], [3.167, 1.306, 5.835], [6.786, 10.088, 5.074], [8.024, 4.979, 6.225], [1.941, 6.651, 10.937], [7.53, 6.821, 10.856], [8.945, 3.705, 14.058], [7.524, 7.674, 7.09], [7.779, 2.079, 5.633], [0.487, 0.898, 7.461], [7.043, 8.974, 9.441], [8.476, 4.796, 15.214], [7.997, 10.326, 7.341], [5.934, 3.531, 6.616], [3.774, 6.914, 6.045], [8.515, 3.197, 9.527], [0.91, 2.909, 10.412], [2.466, 8.166, 10.858], [7.532, 3.424, 6.557], [1.675, 6.259, 12.489], [3.947, 5.738, 8.796], [5.308, 9.598, 5.685], [4.627, 8.132, 5.333], [0.841, 7.464, 6.437], [4.285, 0.281, 5.267], [0.987, 7.341, 16.485], [9.192, 0.82, 12.81], [8.063, 1.981, 10.572], [7.975, 1.686, 12.174], [4.343, 5.45, 5.581], [10.282, 6.903, 9.052], [6.592, 5.588, 10.375], [7.498, 4.374, 9.931], [9.942, 4.469, 12.95], [1.934, 3.512, 11.494], [2.987, 5.77, 10.072], [7.856, 3.074, 13.026], [1.712, 0.873, 5.202], [0.46, 5.66, 13.356], [8.085, 3.012, 17.864], [4.406, 2.907, 21.652], [7.13, 8.288, 17.385], [1.209, 5.116, 14.7], [9.607, 8.153, 23.606], [2.063, 8.091, 18.01], [10.904, 2.902, 23.234], [2.992, 8.155, 22.133], [5.656, 2.903, 23.236], [7.127, 9.903, 21.844], [3.92, 10.182, 16.013], [3.374, 9.867, 18.042], [9.656, 6.402, 21.648], [9.514, 10.031, 19.451], [9.606, 1.156, 23.606], [10.904, 6.402, 23.234], [10.905, 9.902, 23.235], [8.241, 1.153, 22.13], [1.785, 4.838, 18.542], [3.339, 8.113, 19.89], [4.397, 2.937, 19.499], [3.253, 4.736, 20.05], [9.656, 9.902, 21.649], [4.358, 8.156, 23.609], [9.923, 6.179, 16.022], [3.241, 8.439, 15.846], [4.357, 4.659, 23.61], [2.991, 4.656, 22.134], [4.735, 6.454, 19.3], [4.678, 4.981, 15.928], [1.548, 4.653, 23.656], [4.357, 1.156, 23.609], [9.607, 4.654, 23.607], [1.879, 6.405, 21.845], [0.861, 9.614, 18.72], [9.657, 2.903, 21.648], [6.8, 8.152, 23.654], [0.945, 6.75, 19.069], [7.129, 2.902, 21.845], [0.625, 4.54, 16.969], [5.655, 9.902, 23.235], [1.942, 0.957, 18.384], [8.758, 6.146, 17.733], [6.8, 1.152, 23.657], [6.648, 6.005, 13.689], [1.878, 2.903, 21.847], [1.878, 9.905, 21.846], [8.242, 4.653, 22.131], [8.411, 1.15, 20.056], [2.991, 1.154, 22.134], [9.568, 6.237, 19.572], [8.314, 9.907, 17.89], [8.241, 8.153, 22.131], [4.708, 9.888, 19.578], [2.769, 2.941, 18.213], [3.139, 1.085, 20.044], [4.406, 9.904, 21.65], [5.655, 6.402, 23.234], [7.127, 6.402, 21.844], [4.407, 6.406, 21.65], [8.281, 4.705, 20.064], [2.258, 0.88, 16.402], [1.549, 8.153, 23.658], [9.674, 2.588, 14.923], [8.793, 8.147, 19.916], [9.252, 2.953, 19.456], [8.207, 7.734, 15.823], [10.741, 4.384, 19.667], [1.549, 1.152, 23.658], [3.235, 6.331, 17.858], [6.8, 4.652, 23.656], [5.906, 8.356, 19.433], [7.21, 0.694, 14.958], [3.208, 2.117, 12.589], [5.974, 6.669, 17.666], [5.751, 9.706, 16.866], [5.335, 3.813, 13.677], [6.551, 0.882, 12.539], [6.26, 9.168, 13.806], [6.862, 4.731, 17.046], [4.156, 6.025, 13.399], [6.242, 0.171, 13.918], [3.283, 2.957, 14.793], [5.531, 4.472, 18.972], [10.017, 6.843, 13.982], [7.086, 1.197, 17.12], [5.49, 1.244, 18.946], [3.039, 6.333, 15.303], [10.592, 1.553, 18.727], [5.65, 5.042, 11.62], [5.45, 5.3, 13.128], [5.7, 2.722, 16.209], [4.762, 0.574, 14.298], [7.961, 7.752, 13.54], [1.178, 2.757, 15.498]]}, "notes_on_the_results": {"known_limit": "Where our DFT code holds a lanthanide's 4f shell in the core, it uses pslibrary's PAW files with an added f projector. That projector was set by agreement with VASP, so a repeat in VASP isn't wholly independent. "}, "run_times": ["melt and quench of 2 cells with the learned potential PET-MAD, 64 runs (166 atoms): 2,420 to 5,360 s each on 4 vCPUs (AMD EPYC, Intel Xeon).", "r²SCAN relaxation in our DFT code, 128 runs (166 atoms): 146 to 1,028 s each on 16 vCPUs (AMD EPYC, Intel Xeon).", "HSE06 single point in our DFT code, 4 runs (166 atoms): 544 to 955 s each on 16 vCPUs (AMD EPYC, Intel Xeon)."]}